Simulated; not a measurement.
{"formula": "Cd2ZnTeO6", "space_group": "R3", "property": "orbital make-up of the electronic states", "method": {"name": "r²SCAN, with Löwdin's projections of the states", "program": "our DFT code", "known_error": "In our tests on 61 crystals, our DFT code and VASP agreed within 0.05 eV on a centre and 1 point on a share nine times in ten, but another choice of orbitals often changes a share by 10 to 60% of itself, and typically moves a centre by 0.1 eV, or by 0.3 for an early metal's d and 0.7 for a metal's p."}, "notes": ["Our DFT code projects the states on free atoms' orbitals, made orthogonal by Löwdin's method, and our own script averages over energy, so counts and shares are approximate.", "A shell's centre is the mean energy of the middle 80% of its filled states, over all its element's atoms, and its marks are the means around their 10% and 90% points. Its count includes its share of the bonds, so a formally empty shell has one too.", "What a shell has below the lowest energy that is counted, as in the 2s bands of N, O and F, is left out, so its count can be short.", "In our tests against measurement (in arXiv:1505.05245 and arXiv:2007.11150), r²SCAN put the d states of Zn and Cd 1.6 to 3.2 eV too high.", "The shares of the highest filled and the lowest empty state are means over any states that are degenerate with them. Those within 0.3 eV can differ, since a flatter band nearby can outweigh that state.", "These states are calculated without spin–orbit coupling, which would split Te 5p.", "The remaining notes are on the crystal's structure and ground state.", "The gap of an oxide of Zn, Cd, In or tetravalent Sn in r²SCAN is often half the real one."], "caution": "Some of these results are doubtful; see the notes after them.", "values": {"filled_shells": {"Cd 4d": {"electrons_per_atom": 9.9, "centre_eV": -6.35, "lower_mark_eV": -6.9, "upper_mark_eV": -4.5}, "Zn 3d": {"electrons_per_atom": 9.9, "centre_eV": -4.21, "lower_mark_eV": -5.3, "upper_mark_eV": -2.3}, "Te 5s": {"electrons_per_atom": 0.7, "centre_eV": -9.59, "lower_mark_eV": -9.9, "upper_mark_eV": -6.8}, "Te 5p": {"electrons_per_atom": 1.2, "centre_eV": -5.34, "lower_mark_eV": -7.1, "upper_mark_eV": -2.7}, "O 2p": {"electrons_per_atom": 5.2, "centre_eV": -2.43, "lower_mark_eV": -6.2, "upper_mark_eV": -0.5}}, "shares_within_0.3_eV_of_the_valence_band_top_percent": {"O 2p": 90, "Cd 4d": 4, "Zn 3d": 4, "the rest": 1}, "shares_within_0.3_eV_of_the_conduction_band_bottom_percent": {"O 2p": 15, "Te 5s": 14, "the rest": 71}, "shares_of_the_highest_filled_state_percent": {"O 2p": 91, "Cd 4d": 5, "Zn 3d": 4, "the rest": 1}, "shares_of_the_lowest_empty_state_percent": {"Te 5s": 14, "O 2p": 9, "the rest": 77}}, "structure": {"cell": {"a": 5.463, "c": 13.678}, "sites": [["Cd", "3a", 0, 0, 0], ["Cd", "3a", 0, 0, 0.497], ["Zn", "3a", 0, 0, 0.2352], ["Te", "3a", 0, 0, 0.7282], ["O", "9b", 0.0102, 0.4049, 0.4706], ["O", "9b", 0.0775, 0.7172, 0.3086]], "relaxed_in": "r²SCAN", "starting_structure": "a calculated one from the Alexandria database"}, "ground_state": {"method": "r²SCAN", "program": "our DFT code", "energy_above_hull_meV_per_atom": 41, "magnetic_order": "none"}, "notes_on_the_results": {"notes": ["Energies are from the valence-band top, and states are counted down to −12 eV, or −17 for Cd 4d, Zn 3d and Te 5s. A shell may have gaps between its marks, so its centre is a mean and needn't be a level. Weight in a distant band can pull a mark far out, and the centre too.", "The rest of the states lies in shells that aren't named, such as most elements' outer s, or in no orbital, as between the atoms. At the conduction-band bottom it is so large that the named shells are a poor description. Most metals' empty p shells aren't projected on, so their neighbours' counts and shares take in part of that weight."]}, "run_times": {"this_property": ["Our DFT code, r²SCAN single point with density of states (10 atoms, 6×6×6 k-mesh, 13×13×13 k-mesh for the density of states): 38 s on 16 vCPUs (Intel Xeon)."]}}